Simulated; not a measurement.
{"formula": "Ba6RhPtAg", "space_group": "P-31c", "property": "orbital make-up of the electronic states", "method": {"name": "r²SCAN, with Löwdin's projections of the states", "program": "our DFT code", "known_error": "In our tests on 61 crystals, our DFT code and VASP agreed within 0.05 eV on a centre and 1 point on a share nine times in ten, but another choice of orbitals often changes a share by 10 to 60% of itself, and typically moves a centre by 0.1 eV, or by 0.3 for an early metal's d and 0.7 for a metal's p."}, "notes": ["Our DFT code projects the states on free atoms' orbitals, made orthogonal by Löwdin's method, and our own script averages over energy, so counts and shares are approximate.", "A shell's centre is the mean energy of the middle 80% of its filled states, over all its element's atoms, and its marks are the means around their 10% and 90% points. Its count includes its share of the bonds, so a formally empty shell has one too.", "Energies are from the Fermi level, and states are counted down to −12 eV, or −17 for Ba 5p. A shell may have gaps between its marks, so its centre is a mean and needn't be a level. Weight in a distant band can pull a mark far out, and the centre too.", "Densities of states are of both spins, and are converged to about 5%, except beside narrow peaks and in dips. Those at the Fermi level are averaged over about 0.1 eV, so beside a steep edge they take in its tail.", "The rest of the states lies in shells that aren't named, such as most elements' outer s, or in no orbital, as between the atoms. Most metals' empty p shells aren't projected on, so their neighbours' counts and shares take in part of that weight.", "The empty d shell of Ba is projected on for the shares, and not for the counts.", "The d shell of Ba is wide enough to take in part of the neighbours' states, so its weight at the Fermi level can be too high.", "These states are calculated without spin–orbit coupling, which would split Ba 5p and Pt 5d."], "values": {"filled_shells": {"Ba 5p": {"electrons_per_atom": 6.0, "centre_eV": -14.18, "lower_mark_eV": -14.4, "upper_mark_eV": -14.0}, "Rh 4d": {"electrons_per_atom": 9.1, "centre_eV": -1.75, "lower_mark_eV": -1.9, "upper_mark_eV": -1.6}, "Pt 5d": {"electrons_per_atom": 9.5, "centre_eV": -2.99, "lower_mark_eV": -3.1, "upper_mark_eV": -2.8}, "Ag 4d": {"electrons_per_atom": 9.9, "centre_eV": -4.9, "lower_mark_eV": -4.9, "upper_mark_eV": -4.9}}, "states_at_the_fermi_level_per_eV_per_atom": 0.55, "mean_states_per_eV_per_atom_in_ranges_from_the_fermi_level": {"−1.5 to 0 eV": 0.52, "−0.3 to 0 eV": 0.66, "0 to 0.3 eV": 0.57, "0 to 1.5 eV": 1.17}, "shares_at_the_fermi_level_percent": {"Ba 5d": 65, "Rh 4d": 2, "Pt 5d": 1, "the rest": 31}, "states_at_the_fermi_level_per_eV_per_atom_of_its_element": {"Ba 5d": 0.54, "Rh 4d": 0.11, "Pt 5d": 0.041, "Ag 4d": 0.01}}, "structure": {"cell": {"a": 7.879, "c": 15.285}, "sites": [["Ba", "12i", 0.007, 0.3527, 0.1363], ["Rh", "2c", "1/3", "2/3", 0.25], ["Pt", "2d", "2/3", "1/3", 0.25], ["Ag", "2b", 0, 0, 0]], "relaxed_in": "r²SCAN", "starting_structure": "a calculated one from the Alexandria database"}, "ground_state": {"method": "r²SCAN", "program": "our DFT code", "energy_above_hull_meV_per_atom": 20, "magnetic_order": "none"}, "notes_on_the_results": {"notes": ["Within 1.5 eV of the Fermi level the density of states, per eV and atom and averaged over about 0.1 eV, is highest (2.06) at +1.10 eV. Unaveraged, it is under 0.002, as in a gap or a very light band, from about −1.18 to −0.98 eV."]}, "run_times": {"this_property": ["Our DFT code, r²SCAN single point with density of states, 2 runs (18 atoms, 75 k-points, 500-point k-mesh for the density of states): 68 to 69 s each on 16 vCPUs (AMD EPYC).", "Of these, the runs added for the analysis of the shells (methods run: r²SCAN) used 18 vCPU-minutes.", "Of these, the runs added for the analysis of the Fermi level (methods run: r²SCAN) used 18 vCPU-minutes.", "A calculation may also rest on runs that weren't added for it."]}}